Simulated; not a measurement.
{"formula": "Cu2HgGeS4", "space_group": "Pmn2_1", "property": "vacancy", "of": {"defect": "Hg vacancy", "charge": 0}, "method": {"name": "r²SCAN supercell, relaxed in a fixed cell", "program": "dft", "known_error": "In 25 pure metals the vacancy's energy was 0.3 eV from the measured one on average and up to 1.1 eV off, and five vacancies other than O's in compounds with a gap were 0.2 to 1.1 eV too low; no alloy or metallic compound was checked, and of magnetic compounds only two oxides, whose O vacancies were 0.3 and 0.9 eV too high."}, "notes": ["It is in a supercell of 64 atoms that repeats every 11.9 Å.", "This functional tends to spread holes that may really be localised, with a distortion and a deep level, and no starting structure was made to localise a single one.", "Only the neutral defect was calculated, though in a crystal with a gap a charged one may cost less.", "The values leave out spin–orbit coupling.", "The remaining notes are on the crystal's structure and ground state.", "r²SCAN puts Cu's and Ag's filled d levels too high, so such a compound's gap is typically 0.6 to 1.1 eV too narrow, and can close."], "caution": "Some of these results are doubtful; see the notes after them.", "structure": {"cell": {"a": 7.704, "b": 6.544, "c": 6.316}, "sites": [["Cu", "4b", 0.2495, 0.1698, 0], ["Hg", "2a", 0, 0.3448, 0.4947], ["Ge", "2a", 0, 0.6776, 0.0033], ["S", "2a", 0, 0.3432, 0.091], ["S", "2a", 0, 0.7088, 0.6479], ["S", "4b", 0.2297, 0.8446, 0.1382]], "relaxed_in": "r²SCAN", "starting_structure": "a calculated one from the Materials Project"}, "values": {"formation_energy_with_its_atom_put_in_its_element_eV": 0.7, "the_same_with_no_atom_moved_eV": 1.11, "element_as": "solid Hg (space group R-3m)", "change_of_net_moment_muB": 0.0}, "ground_state": {"method": "r²SCAN", "program": "dft", "energy_above_hull_meV_per_atom": 1, "magnetic_order": "none"}, "notes_on_the_results": {"notes": ["Relaxing moves the nearest atoms: 4 S by 0.16 Å inwards on average.", "The crystal's gap in r²SCAN is 0.36 eV, and the vacancy leaves 2.0 holes in the valence band or near it. Electrons or holes crowd the band of so small a cell, and an estimate of that, 0.21 eV, has been taken off the energy. Even so, the vacancy's energy can lie 0.5 eV from a lone one's.", "A learned potential (PET-OMat) gave DFT its first guess, and found no other low minimum by pushing the atoms around this vacancy. Four further starting structures for DFT had a new bond between two of the vacancy's anions. Those gave no clearly lower form.", "The crystal lies above a mixture that has elemental Hg, so Hg's chemical potential in it may be above the element's, which would raise the energy by as much."]}, "run_times": {"this_property": ["The learned potential PET-OMat, relaxations of a supercell with a vacancy (63 atoms, 1 defect position): 29 s on 16 vCPUs (AMD EPYC).", "r²SCAN relaxation in a fixed cell, 6 runs (2×2×2 k-mesh): from 27 s (63 atoms, 4 steps) to 80 s (63 atoms, 9 steps) on 16 vCPUs (AMD EPYC), summing to 5.7 min.", "r²SCAN single point, 12 runs (63 atoms): from 21 s (2×2×2 k-mesh) to 1.9 min (2×2×2 k-mesh, spin-polarised) on 16 vCPUs (AMD EPYC), summing to 16 min.", "r²SCAN single point (16 atoms, 32 k-points): 14 s on 4 vCPUs (AMD EPYC).", "Together these used 6.0 vCPU-hours.", "Its runs, timed or not, include those on the perfect crystal, but not any shared ones behind its element's energy."]}}